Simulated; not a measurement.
{"formula": "Sc4As3Te", "space_group": "Cmmm", "property": "relaxed structure and formation energy", "method": {"name": "r²SCAN", "program": "dft", "known_error": "On compounds other than oxides and halides in our tests, it missed measured formation enthalpies by 0.06 eV per atom and volumes by 1.6% on average. Its competing phases and elements may have used any of our builds. Put on one zero, their energies agreed within 0.13 meV per atom in nine of ten, but about one magnetic run in fifty ended in another state."}, "notes": ["A learned potential took the relaxation's first steps, and DFT finished it. No distortion of lower symmetry was looked for, except any that an order of spins or orbitals brings, so the crystal may be unstable against one.", "The values with spin–orbit coupling rest on a further run, with no atom moved. All the others leave it out.", "The hull is built from a list of measured and predicted phases of these elements, in the same method. Most of those were relaxed by a learned potential and then loosely by DFT, which in a few left the potential's cell as it was.", "In our tests the cohesive energies of 22 transition metals missed by 0.4 eV per atom on average, and a compound carries its elements' errors in proportion.", "The states at the Fermi level are averaged over about 0.1 eV.", "A label such as Sc1 counts that element's sites, in the structure's order.", "The formation energy is relative to hcp Sc (ferromagnetic in r²SCAN, unlike the real metal; the moments lower that metal by about 40 meV per Sc atom), black As (not its usual form) and trigonal Te."], "structure": {"cell": {"a": 7.914, "b": 11.142, "c": 3.931}, "sites": [["Sc", "4g", 0.2698, 0, 0], ["Sc", "4j", 0, 0.2591, 0.5], ["As", "2c", 0.5, 0, 0.5], ["As", "4e", 0.25, 0.25, 0], ["Te", "2d", 0, 0, 0.5]], "relaxed_in": "r²SCAN", "before_relaxation": {"source": "a calculated one from the Alexandria database", "space_group": "Cmmm", "cell": {"a": 7.926, "b": 11.161, "c": 3.941}, "sites": [["Sc", "4g", 0.2697, 0, 0], ["Sc", "4j", 0, 0.259, 0.5], ["As", "2c", 0.5, 0, 0.5], ["As", "4e", 0.25, 0.25, 0], ["Te", "2d", 0, 0, 0.5]]}}, "values": {"formation_energy_eV_per_atom": -1.544, "energy_above_hull_meV_per_atom": 36, "cohesive_energy_eV_per_atom": 4.92, "band_gap_eV": 0.0, "states_at_fermi_level_per_eV_per_atom": 0.27, "unenhanced_sommerfeld_coefficient_mJ_per_K2_per_mol_of_atoms": 0.63, "density_g_per_cm3": 5.1, "volume_Å3_per_atom": 21.67, "magnetic_order": "none", "formation_energy_with_spin_orbit_eV_per_atom": -1.542, "band_gap_with_spin_orbit_eV": 0.0, "states_at_fermi_level_with_spin_orbit_per_eV_per_atom": 0.27, "dimensions_of_bonding": 3, "is_polar": false, "nearest_neighbours_Å": {"Sc–As": 2.68, "Sc–Te": 2.89}, "neighbours": {"Sc1": "4 As (2 at 2.68 and 2 at 2.79 Å), 2 Te at 2.90 Å and 1 Sc at 3.64 Å [ScAs₄Te₂ octahedron, angles 85 to 94°]", "Sc2": "5 As (1 at 2.68 and 4 at 2.79 Å) and 1 Te at 2.89 Å [ScAs₅Te octahedron]", "As1": "6 Sc at 2.68 Å", "As2": "6 Sc at 2.79 Å", "Te": "6 Sc (2 at 2.89 and 4 at 2.90 Å)"}, "lowest_mixture_of_other_formulas": [{"formula": "Sc3As2Te", "space_group": "P6_3/mmc", "share_of_atoms": 0.75, "formation_energy_eV_per_atom": -1.576, "structure_is_by_analogy": true}, {"formula": "ScAs", "space_group": "Fm-3m", "share_of_atoms": 0.25, "formation_energy_eV_per_atom": -1.593, "structure_is_from": "the Materials Project"}], "energy_above_that_mixture_meV_per_atom": 36}, "notes_on_the_results": {"notes": ["Through its 4 As and 2 Te, Sc1 shares edges with 12 Sc, and corners with 6 Sc (Sc–As/Te–Sc 180°). Through its 5 As and 1 Te, Sc2 shares edges with 12 Sc, and corners with 6 Sc (Sc–As/Te–Sc 180°).", "Another structure of this formula, one built by analogy with a form of Sc₄P₃Te, in space group P6_3/mmc, lies 35 meV per atom below the crystal. That structure has a formation energy of −1.579 eV per atom and 21.7 Å³ per atom, and is listed with 16 atoms in its primitive cell. On its own mesh of k-points, that structure's gap is zero in r²SCAN.", "The relaxed crystal is itself among the listed phases, one from Alexandria.", "No lower state came from starting with parallel spins."]}, "run_times": {"relaxation_and_ground_state": ["The learned potential PET-MAD, first guess at the structure, which DFT may not use (8 atoms): 11 s on 4 vCPUs (AMD EPYC).", "r²SCAN single point, 5 runs (8 atoms): from 8 s (54 k-points, spin-polarised) to 17 s (225 k-points, spin-polarised, light settings) on 4 vCPUs (AMD EPYC), summing to 62 s.", "r²SCAN relaxation (8 atoms, 240 k-points, 4 steps): 10 s on 16 vCPUs (AMD EPYC).", "r²SCAN single point with band energies (8 atoms, 250 k-points, bands at 198 k-points): 11 s on 16 vCPUs (AMD EPYC).", "r²SCAN single point with density of states (8 atoms, 128 k-points, 1,024-point k-mesh for the density of states): 10 s on 16 vCPUs (AMD EPYC).", "r²SCAN+SOC single point with density of states (8 atoms, 128 k-points, 1,024-point k-mesh for the density of states): 26 s on 16 vCPUs (AMD EPYC).", "Together these used 20 vCPU-minutes."]}}